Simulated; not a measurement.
{"formula": "Ga7AlO12", "space_group": "P-1", "property": "point defect", "of": {"defect": "Pm on Ga's site", "site": ["Ga", "2i", 0.2768, 0.0415, 0.0368]}, "method": {"name": "r²SCAN supercell at one k-point, searched from several starting structures in PBEsol, relaxed in VASP, given its energies by single points in our DFT code, corrected for its size, and set against HSE06's band edges, with the 4f electrons of Pm held in the core, as many as Pm³⁺ has", "program": "VASP 6.6.1 for the supercells' structures, with our DFT code for their energies, our DFT code for the band edges and the permittivity, and pydefect 0.10.1 for the correction", "known_error": "This sort of defect wasn't checked systematically, but donors' levels deeper than 0.1 eV were 0.4 eV from measured ones on average, and anion vacancies' 0.6 eV; any level at which the 4f shell of Pm gains or loses an electron is missing, and so is any charge that needs one, and localised holes were up to 0.8 eV too deep; formation energies were 0.5 eV off for Schottky and Frenkel pairs, nearly all in halides, and a like calculation of neutral oxygen vacancies was 0.8 eV off. All those tests but the oxygen vacancies' had VASP's energies for the supercells, and not our DFT code's. The cells weren't relaxed again in our DFT code, which would usually change the energies only slightly. A capture's relaxation and emission peak are more sensitive to that."}, "notes": ["The 4f electrons of Pm are held in the core, so any band edge, level or trapping that they would bring is left out.", "O₂ is taken as no richer than at 1000 K and 1 bar, and all else is at 0 K.", "An electron that might trap itself beside it wasn't sought. Only the nearest neighbours are listed, so longer bonds may be left out. HSE06 often makes so wide a gap too narrow, by a few tenths of an eV or, in the widest, by over 2 eV, so levels may lie further from one edge or both than is given, and one just inside the true gap may be missed. The edges' error also passes into the formation energies of charged states, and of those with a shallow or localised carrier.", "The remaining notes are on the crystal's structure and ground state.", "The gap in r²SCAN is typically 20 to 30% too narrow, by our tests."], "caution": "Some of these results are doubtful; see the notes after them.", "structure": {"cell": {"a": 7.48, "b": 7.593, "c": 8.363, "alpha": 72.73, "beta": 75.3, "gamma": 67.4}, "sites": [["Ga", "2i", 0.0273, 0.291, 0.2881], ["Ga", "2i", 0.0935, 0.0899, 0.7048], ["Ga", "2i", 0.1635, 0.6586, 0.0444], ["Ga", "2i", 0.2259, 0.4576, 0.4614], ["Ga", "2i", 0.2768, 0.0415, 0.0368], ["Ga", "2i", 0.3427, 0.8434, 0.4545], ["Ga", "2i", 0.4102, 0.4113, 0.7969], ["Al", "2i", 0.4709, 0.21, 0.2102], ["O", "2i", 0.0376, 0.3103, 0.5267], ["O", "2i", 0.0516, 0.276, 0.0557], ["O", "2i", 0.1235, 0.8831, 0.618], ["O", "2i", 0.1249, 0.8677, 0.1315], ["O", "2i", 0.197, 0.4721, 0.6954], ["O", "2i", 0.2207, 0.4358, 0.2195], ["O", "2i", 0.2924, 0.0622, 0.2753], ["O", "2i", 0.3099, 0.0189, 0.8047], ["O", "2i", 0.3752, 0.6338, 0.3697], ["O", "2i", 0.3802, 0.6229, 0.878], ["O", "2i", 0.4496, 0.2231, 0.4359], ["O", "2i", 0.4619, 0.1936, 0.9779]], "relaxed_in": "r²SCAN", "starting_structure": "an ordered model of a disordered alloy, made by putting other elements into a structure from the Materials Project or the Crystallography Open Database and relaxing it with the learned potential PET-OMat"}, "values": {"host_band_gap_eV": 4.38, "stable_charges": [1, 0], "transition_levels": [{"charges": "+1/0", "above_valence_band_eV": 0.8, "below_conduction_band_eV": 3.58, "kind": "hole localised at the defect"}], "formation_energy_with_fermi_level_at_valence_band_top_eV": {"+1": 1.31, "0": 2.11}, "formation_energy_with_fermi_level_in_mid_gap_eV": 2.11, "growth_for_these_energies": {"favours_the_defect": "most", "chemical_potentials_from_elements_at_0_K_eV": {"Pm": -4.71, "Ga": -0.18}, "in_equilibrium_with": ["solid Al₂O₃ from the Materials Project", "solid Pm₃Ga₅O₁₂ from OQMD"]}, "unpaired_electrons_outside_4f_shells": {"+1": 1, "0": 0}, "capture_of_a_carrier": {"charge_before": 1, "captures": "electron", "zero_phonon_line_eV": 3.58, "relaxation_energy_eV": 1.14, "mean_phonon_energy_meV": 59, "huang_rhys_factor": 19.3, "classical_barrier_to_nonradiative_capture_eV": 1.3, "emission_peak_if_radiative_eV": 2.44, "emission_width_at_300_K_eV": 0.68}}, "ground_state": {"method": "r²SCAN", "program": "our DFT code", "energy_above_hull_meV_per_atom": 2, "magnetic_order": "none"}, "notes_on_the_results": {"notes": ["Charges from +2 to −2 were calculated, in a supercell of 120 atoms whose images lie 9.7 Å apart. There, at one mean-value k-point, away from Γ, VASP relaxed 17 defect structures with PBEsol, and then, with r²SCAN, the best at each charge that the defect held. A relaxation stops, often at its first step in the second functional, once it is predicted to gain under 4 meV more in the first or 8 meV in the second, and that gain is counted. One that runs out of steps may have up to 50 meV left. The size correction (after Kumagai and Oba) uses a static permittivity of 9.6 to 12.1 by axis. Of three sites it is on the one that is lowest at a charge of 0, by 0.55 and 0.57 eV in PBEsol. Its other charges were started only there, and on another site its levels may differ. Of the seven sites that Ga has, only three were calculated.", "Aligned by the mean electrostatic potential, HSE06's valence-band top lies 0.85 eV below r²SCAN's, and its conduction-band bottom 0.31 eV above r²SCAN's, whose gap is 3.21 eV with the supercell's settings. Unless it is said below, a deep level stays put while those edges move, so its depth changes by that edge's shift.", "The formation energies and levels are from single points in our DFT code with r²SCAN, at the same k-point, on the structures that VASP relaxed: the perfect cell's and the defect's at charges of +2 and 0, and also as the trapped hole distorts it. The elements' energies are our DFT code's too, as the chemical potentials are. The structures, the spins, the orbitals that decide which states count and the relaxation that follows a capture are VASP's. So are r²SCAN's own gap and band edges above, and the energy by which the perfect crystal traps a carrier, which therefore compares only roughly with the energies here. Our DFT code holds the 4f electrons of Pm in the core too, with an f projector that was set by agreement with VASP.", "At the level (+1/0) the hole is localised on a single O (one with 3 Ga neighbours). Its energy is taken from the orbital that it empties, in the distorted cell with that orbital filled, since r²SCAN would spread it out, and moves with the valence-band top from r²SCAN to HSE06.", "At a charge of 0, it has 6 O at 2.22 to 2.42 Å, where Ga had 6 O at 1.93 to 2.08 Å, and lies 0.3 Å off the site. At a charge of +1 the defect has the localised hole. 58% of its orbital is on one O, with 23% on another O nearby. The first O's 3 bonds to Ga, of 1.83 to 1.93 Å, lengthen by between 0.06 and 0.17 Å.", "These energies put the crystal 2 meV per atom above its competing phases of other formulas, which is within the functional's error, so it is taken as level with them, which narrows the chemical potentials' range or fixes them.", "At a charge of +1 the defect can capture an electron from the conduction-band bottom, which frees 3.58 eV. The atoms then move, by 2.3 amu^½ Å in mass-weighted distance, and give 1.14 eV to phonons, so the emission peaks at 2.44 eV. Of that relaxation, 0.29 eV is the correction for the cell's size, mostly for the ions' polarisation beyond it. The motion and its forces are only those within the cell. By the forces that set off that motion, the phonons' mean energy is 59 meV, and so the Huang–Rhys factor is 19. That makes the band 0.61 eV wide at half its height in the cold, and 0.68 eV at 300 K. The two states' parabolas cross 1.3 eV up, which is the classical barrier to capture without light. Any error in HSE06's gap passes into these energies. Stiff modes rule the phonons' mean energy, so the Huang–Rhys factor is a lower bound. This isn't the light of a transition within Pm's own d or f shells, which wasn't calculated. In our tests in GaN, this method's emission peaks were 0.15 to 0.9 eV too low.", "By this method a hole also traps itself in the perfect crystal, by 0.63 eV, so no more than the rest of its depth binds it to the defect.", "With the Fermi level at the valence-band top, the formation energy is 3.58 eV at a charge of +2. By these runs that charge is never stable, and in a larger cell the defect may not keep it."]}, "run_times": {"this_property": ["Our DFT code, r²SCAN single point, 2 runs: 16 s (40 atoms, 3×3×3 k-mesh) and 53 s (120 atoms, 1 k-point) on 4 vCPUs.", "Our DFT code, r²SCAN single point, 3 runs (120 atoms, 1 k-point): from 26 s (charged cell) to 32 s on 16 vCPUs (Intel Xeon), summing to 84 s.", "Our DFT code, HSE06 single point with band energies (40 atoms, 18 k-points, bands at 1 k-point): 4.1 min on 16 vCPUs (AMD EPYC).", "Our DFT code, r²SCAN single point with band energies (40 atoms, 48 k-points, bands at 4 k-points): 19 s on 16 vCPUs (AMD EPYC).", "Our DFT code, r²SCAN single point with band energies (40 atoms, 48 k-points, bands at 13 k-points): 63 s on 4 vCPUs (Intel Xeon).", "Our DFT code, r²SCAN DFPT Γ-point phonons, permittivity and Born charges with their ground state (40 atoms, 3×3×3 k-mesh, further k-points of its own for the field's response): 4.3 min on 16 vCPUs (AMD EPYC).", "pydefect, finite-size charge corrections, 22 runs: 2 to 7 s each on 4 vCPUs, summing to 70 s.", "Its runs, timed or not, include those on the perfect crystal, and any on an element, but not those behind its hull of competing phases."]}}